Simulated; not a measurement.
{"material": "amorphous Si₆₂Al₃₈ oxynitride with 29% N", "family": "silicate, aluminate and oxynitride glasses", "design": {"Al": 38, "Mg": 0, "Sr": 0, "La": 0, "Y": 0, "Sc": 0, "Ta": 0, "Ti": 0, "nitrogen": 29}, "nominal_atomic_percent": {"Si": 24.02, "Al": 14.72, "O": 43.49, "N": 17.76}, "method": "A learned potential (a NEP fitted to r²SCAN) cooled 16 melts of about 400 atoms from 3907 K at 7 K/ps in LAMMPS. Anions were kept from pairing in the melts, and any percentage of N in the name is of the anions. The densities and neighbours are the potential's, at 300 K, over the 16 that stayed amorphous. The mean coordination counts the anions around a cation, which lie within 2.4 Å of Al and 2.1 Å of Si, or 0.1 Å more for nitrogen. The neighbours are counted in the same way. The rest are means over small cells, which the potential quenched faster. r²SCAN in the DFT code relaxed the atoms without spin, in a cell whose volume the potential had set, and HSE06 was run on the result. A gap lies between a cell's highest filled and lowest empty levels at Γ, so tail and defect states count. The formation energy is from the elements' crystals and O₂ and N₂ molecules, with no correction. The quench is many orders of magnitude faster than any real melt's, and the glass has no hydrogen or pores, so a deposited film may be denser or lighter. This composition may crystallise, unmix or lose nitrogen when it is really melted.", "check_against_measurements": {"summary": "This method's density was compared with 56 measurements on bulk silicate, aluminate and oxynitride glasses, of which 23 were new after the potential's last refit. It was 4% low on average and 11% low at worst, in the only glass with Ta, and a change between two glasses was off by 3.7% (root mean square). Only one glass had Ti, and every one with nitrogen also had Mg, Sr, Sc, Y or La. The number density is the same quantity over the known mean mass, so it has the same errors. No deposited film was compared, and nor was any gap, formation energy or coordination number.", "properties": {"density": {"bar": "met", "least_change_taken_as_resolved": "8%"}, "number density": {"bar": "met", "least_change_taken_as_resolved": "8%"}}}, "density_g_per_cm3": {"mean": 2.702, "standard_error": 0.006}, "atoms_per_nm3": {"mean": 80.684, "standard_error": 0.166}, "mean_coordination": {"mean": 4.092, "standard_error": 0.005}, "formation_energy_ev_per_atom": {"mean": -2.365, "standard_error": 0.009}, "r2scan_gap_ev": {"mean": 3.437, "standard_error": 0.143}, "hse06_gap_ev": {"mean": 4.368, "standard_error": 0.147}, "each_glass_density_g_per_cm3": [2.716, 2.726, 2.682, 2.708, 2.725, 2.701, 2.666, 2.686, 2.679, 2.674, 2.701, 2.698, 2.708, 2.713, 2.753, 2.692], "neighbours": {"Al": {"O": {"number": 3.067, "distance_angstrom": 1.825}, "N": {"number": 1.166, "distance_angstrom": 1.897}}, "Si": {"O": {"number": 2.396, "distance_angstrom": 1.646}, "N": {"number": 1.608, "distance_angstrom": 1.73}}}, "small_cells": {"asked": 6, "relaxed": 6, "with_hse06": 6, "whose_relaxation_ended_early": 0, "with_crystalline_order": 0}, "run_times": ["a learned potential's quench at 7 K/ps in LAMMPS, 4 melts to a run, 4 runs (400 atoms): 3,858 to 5,163 s each on 4 vCPUs (AMD EPYC).", "a learned potential's quench of 6 small cells in LAMMPS (80 atoms): 216 s on 4 vCPUs (AMD EPYC).", "r²SCAN relaxation, 6 runs (80 atoms): 24 to 56 s each on 16 vCPUs (Intel Xeon).", "r²SCAN single point, 6 runs (80 atoms): 7 to 13 s each on 16 vCPUs (Intel Xeon).", "HSE06 single point, 6 runs (80 atoms): 21 to 51 s each on 16 vCPUs (Intel Xeon)."]}